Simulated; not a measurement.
{"formula": "K3BaCe2O6", "space_group": "C2/m", "property": "orbital make-up of the electronic states", "method": {"name": "r²SCAN+U (U = 1 eV on Ce), with Löwdin's projections of the states", "program": "dft", "known_error": "We haven't tested it with a U on an f shell, and without a U another choice of orbitals often changes a share by 10 to 60% of itself, and typically moves a centre by 0.1 eV, or by 0.3 for an early metal's d and 0.7 for a metal's p."}, "notes": ["The DFT code projects the states on free atoms' orbitals, made orthogonal by Löwdin's method, and our own script averages over energy, so counts and shares are approximate.", "A shell's centre is the mean energy of the middle 80% of its filled states, over all its element's atoms, and its marks are the means around their 10% and 90% points. Its count includes its share of the bonds, so a formally empty shell has one too.", "What a shell has below the lowest energy that is counted, as in the 2s bands of N, O and F, is left out, so its count can be short.", "Energies are from the Fermi level, and states are counted down to −12 eV, or −17 for K 3p and Ba 5p. A shell may have gaps between its marks, so its centre is a mean and needn't be a level. Weight in a distant band can pull a mark far out, and the centre too.", "The U lowers the filled states of the shell that it acts on and raises the empty ones, so these figures depend on its size.", "Densities of states are of both spins, and are converged to about 5%, except beside narrow peaks and in dips. Those at the Fermi level are averaged over about 0.1 eV, so beside a steep edge they take in its tail.", "The empty d shell of K isn't projected on, though those of Ca, Sr and Ba are. So the other atoms' figures take in part of that weight, and can read up to about a fifth higher than they would beside one of those three.", "Most metals' empty p shells aren't projected on, so their neighbours' counts and shares take in part of that weight.", "The empty d shell of Ba is projected on for the shares, and not for the counts.", "The d shells of Ba and Ce are wide enough to take in part of the neighbours' states, so their weight in the filled states and at the Fermi level can be too high.", "These states are calculated without spin–orbit coupling, which would split Ba 5p and Ce 4f.", "The remaining notes are on the crystal's structure and ground state.", "r²SCAN+U can choose the wrong magnetic order, or give one to a crystal that really has none."], "caution": "The crystal's structure or ground state is in some doubt; see the notes after the results.", "values": {"filled_shells": {"K 3p": {"electrons_per_atom": 5.9, "centre_eV": -14.73, "lower_mark_eV": -14.9, "upper_mark_eV": -14.6}, "Ba 5p": {"electrons_per_atom": 5.8, "centre_eV": -12.67, "lower_mark_eV": -12.8, "upper_mark_eV": -11.4}, "Ce 5d": {"electrons_per_atom": 1.4, "centre_eV": -3.89, "lower_mark_eV": -4.4, "upper_mark_eV": -3.0}, "Ce 4f": {"electrons_per_atom": 1.0, "centre_eV": -1.39, "lower_mark_eV": -3.3, "upper_mark_eV": 0.0}, "O 2p": {"electrons_per_atom": 5.0, "centre_eV": -3.26, "lower_mark_eV": -4.2, "upper_mark_eV": -2.5}}, "states_at_the_fermi_level_per_eV_per_atom": 0.76, "mean_states_per_eV_per_atom_in_ranges_from_the_fermi_level": {"−1.5 to 0 eV": 0.057, "−0.3 to 0 eV": 0.28, "0 to 0.3 eV": 0.27, "0 to 1.5 eV": 0.29}, "shares_at_the_fermi_level_percent": {"Ce 4f": 99, "O 2p": 1}, "states_at_the_fermi_level_per_eV_per_atom_of_its_element": {"Ba 5d": 0.03, "Ce 5d": 0.005, "Ce 4f": 4.47, "O 2p": 0.009}}, "structure": {"cell": {"a": 6.404, "b": 11.09, "c": 6.599, "beta": 109.07}, "sites": [["K", "2a", 0, 0, 0], ["K", "4g", 0, 0.3347, 0], ["Ba", "2d", 0, 0.5, 0.5], ["Ce", "4h", 0, 0.1668, 0.5], ["O", "4i", 0.1942, 0, 0.6952], ["O", "8j", 0.2492, 0.1857, 0.3061]], "relaxed_in": "r²SCAN+U (U = 1 eV on Ce)", "starting_structure": "a guess, made by putting other elements into another crystal's structure, and relaxing or resizing it with learned potentials"}, "ground_state": {"method": "r²SCAN+U", "program": "dft", "energy_above_hull_meV_per_atom": 0, "magnetic_order": "ferromagnetic", "kind_of_order_is_decided_in_this_method": false}, "notes_on_the_results": {"notes": ["Within 1.5 eV of the Fermi level the density of states, per eV and atom and averaged over about 0.1 eV, is highest (1.94) at the upper end of that range. Unaveraged, it is under 0.002, as in a gap or a very light band, from about −2.27 to −0.08 eV.", "The remaining notes are on the crystal's structure and ground state.", "The magnetic order is undecided, since the lowest states are too close to rank with confidence.", "The electrons with a U may settle in several states, and this is the lowest that a search found in this cell.", "The ground state's Fermi level lies less than 0.1 eV above a gap of about 2.2 eV, with 1 electron between them for every 12 atoms, and less than 0.1 eV below a gap of about 1.0 eV, with 1 hole between them for every 12 atoms.", "The crystal comes out as a metal with its U, which suits insulators: a U favours moments, and an order of charges or orbitals that would open a gap can be missed."]}, "run_times": {"this_property": ["r²SCAN+U single point with density of states, 2 runs (12 atoms, 294 k-points, 1,859-point k-mesh for the density of states, spin-polarised): 92 s to 2.2 min each on 16 vCPUs.", "Of these, the runs added for the analysis of the shells (methods run: r²SCAN+U) used 35 vCPU-minutes.", "Of these, the runs added for the analysis of the Fermi level (methods run: r²SCAN+U) used 25 vCPU-minutes.", "A calculation may also rest on runs that weren't added for it."]}}